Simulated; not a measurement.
{"material": "amorphous GeO₂ on SiGe", "family": "amorphous insulators on silicon, germanium and other cubic channels", "design": {"channel": "SiGe", "host": "Ge", "guest": null, "share": 0.4, "nitrogen": 0}, "what": "one periodic stack of amorphous GeO₂ and SiGe(001), with two interfaces", "formula": "Ge88O104Si44", "method": "A stack is periodic, with two abrupt interfaces on SiGe(001), and has no native oxide, interlayer, hydrogen or fixed charge. The insulator has just enough extra anions to take the electrons of the faces' cut bonds. The channel is an unstrained, ordered cell of eight atoms, and not a random alloy. The insulator was melted and quenched between the faces by the learned potential PET-MAD, with every mass set to 25 u, under restraints that keep the channel whole, its back bonds free of anions, the anions apart and the film unpolarised. Then r²SCAN relaxed it for up to about eight steps at one k-point, with the channel's inner planes held, and lined up the two sides by the potentials at their atoms. The insulator's edges are medians over 6 cells of the glass alone, which PET-MAD quenched and r²SCAN relaxed. They are from PBE0 with 1/ε∞ of exact exchange, in one snapshot of PET-MAD's zero-point and 300 K vibrations. The channel's edges are HSE06's at r²SCAN's lattice, with the valence edge raised as spin–orbit coupling raises r²SCAN's. The code is our DFT code, but for the channel's lattice and spin–orbit shift and the glass's ε∞, which are VASP's.", "check_against_measurements": {"summary": "This method failed its check, against internal photoemission from one group on 12 channels and photoemission from seven groups on silicon. Between channels, a change in the insulator's conduction edge over the channel's valence edge was 0.68 eV off (root mean square), where 0.5 was allowed and predicting no change gives 0.70. A change of insulator was 0.69 eV off for electrons, against 0.64, and 0.87 for holes, against 0.92. Without silica, both were about twice as far off as predicting no change. Against internal photoemission, the conduction edges of insulators other than silica lay 0.5 eV too low on silicon, on average, and 0.5 eV too high on germanium. Barriers for holes were 0.7 eV too high on average, and Al₂O₃'s and HfO₂'s on silicon 0.9 to 2.3 eV too high. Nine of the alloy channels weren't compared, SiGe among them. The channel's gap, which the barrier for electrons subtracts, is unchecked, as are the density, the permittivity and the bonds.", "properties": {}}, "caveats": ["The potential feels no long-range field, and it sets where the ions near the interface end up, and so the interface's dipole. Melting eight pairs again in r²SCAN moved their mean barriers by up to 0.7 eV, and the standard errors leave that out.", "A stack has a gap if r²SCAN gives it over 0.3 eV at its one k-point. The others are averaged in, and the mean is unsound if they are the majority.", "By our own rule, a cell is partly crystallised if its cations' strongest Bragg peak is over half a perfect crystal's. Glassy ones have 0.15 to 0.4 of it, and some lie between.", "The hybrid's gaps of these glasses can miss those of real films by about 2 eV either way. Silica's is 9.9 eV against a measured 8.9 (Afanas'ev and Stesmans, 2000)."], "this_stack": {"electron_barrier_ev": null, "hole_barrier_ev": null, "r2scan_gap_at_one_k_point_ev": 0.014}, "mean_of_all_stacks": {"electron_barrier_ev": null, "hole_barrier_ev": null, "percent_with_a_gap": 40.0}, "partly_crystallised": false, "strongest_bragg_peak_of_the_cations": 0.186, "mean_atom_of_the_channel_faces": {"bonds_to_insulator_anions": 2.125, "bonds_to_insulator_cations": 0.0, "bonds_along_the_face": 0.0, "share_with_under_four_bonds": 0.0}, "largest_force_left_ev_angstrom": 0.432, "quench_ps": 14.7, "structure_from_learned_potential": {"lattice_angstrom": [[11.106, 0.0, 0.0], [0.0, 11.106, 0.0], [0.0, 0.0, 34.437]], "sites_fractional": [["Si", 0.9426, 0.9772, 0.4073], ["Ge", 0.2468, 0.2378, 0.4092], ["Si", 0.0533, 0.532, 0.4167], ["Ge", 0.2523, 0.7572, 0.4107], ["Si", 0.5383, 0.0161, 0.4004], ["Ge", 0.7185, 0.2473, 0.3989], ["Si", 0.5341, 0.5592, 0.4068], ["Ge", 0.7578, 0.7506, 0.3901], ["Si", 0.1211, 0.3797, 0.3671], ["Ge", 0.3778, 0.1181, 0.366], ["Si", 0.1146, 0.8874, 0.3701], ["Ge", 0.382, 0.6389, 0.365], ["Si", 0.6069, 0.3944, 0.3635], ["Ge", 0.8749, 0.1304, 0.3631], ["Si", 0.6266, 0.8827, 0.3558], ["Ge", 0.901, 0.6116, 0.3615], ["Si", 0.0058, 0.2544, 0.3241], ["Ge", 0.2436, 0.0003, 0.3253], ["Si", 0.0099, 0.7556, 0.3239], ["Ge", 0.2505, 0.5023, 0.3254], ["Si", 0.4972, 0.2521, 0.3244], ["Ge", 0.7535, 0.0087, 0.3198], ["Si", 0.5019, 0.7531, 0.321], ["Ge", 0.7496, 0.5019, 0.3232], ["Si", 0.1223, 0.125, 0.2822], ["Ge", 0.3778, 0.375, 0.2822], ["Si", 0.1223, 0.625, 0.2822], ["Ge", 0.3778, 0.875, 0.2822], ["Si", 0.6223, 0.125, 0.2822], ["Ge", 0.8778, 0.375, 0.2822], ["Si", 0.6223, 0.625, 0.2822], ["Ge", 0.8778, 0.875, 0.2822], ["Si", 0.0027, 0.0, 0.2419], ["Ge", 0.2472, 0.25, 0.2419], ["Si", 0.0027, 0.5, 0.2419], ["Ge", 0.2472, 0.75, 0.2419], ["Si", 0.5027, 0.0, 0.2419], ["Ge", 0.7472, 0.25, 0.2419], ["Si", 0.5027, 0.5, 0.2419], ["Ge", 0.7472, 0.75, 0.2419], ["Si", 0.1223, 0.375, 0.2016], ["Ge", 0.3778, 0.125, 0.2016], ["Si", 0.1223, 0.875, 0.2016], ["Ge", 0.3778, 0.625, 0.2016], ["Si", 0.6223, 0.375, 0.2016], ["Ge", 0.8778, 0.125, 0.2016], ["Si", 0.6223, 0.875, 0.2016], ["Ge", 0.8778, 0.625, 0.2016], ["Si", 0.0027, 0.25, 0.1613], ["Ge", 0.2472, 0.0, 0.1613], ["Si", 0.0027, 0.75, 0.1613], ["Ge", 0.2472, 0.5, 0.1613], ["Si", 0.5027, 0.25, 0.1613], ["Ge", 0.7472, 0.0, 0.1613], ["Si", 0.5027, 0.75, 0.1613], ["Ge", 0.7472, 0.5, 0.1613], ["Si", 0.1223, 0.125, 0.1209], ["Ge", 0.3778, 0.375, 0.1209], ["Si", 0.1223, 0.625, 0.1209], ["Ge", 0.3778, 0.875, 0.1209], ["Si", 0.6223, 0.125, 0.1209], ["Ge", 0.8778, 0.375, 0.1209], ["Si", 0.6223, 0.625, 0.1209], ["Ge", 0.8778, 0.875, 0.1209], ["Si", 0.0078, 0.9991, 0.0787], ["Ge", 0.246, 0.2469, 0.0807], ["Si", 0.0109, 0.4947, 0.0801], ["Ge", 0.2608, 0.7385, 0.0793], ["Si", 0.508, 0.9945, 0.0812], ["Ge", 0.7534, 0.2456, 0.0815], ["Si", 0.5105, 0.5007, 0.0807], ["Ge", 0.7457, 0.7524, 0.0783], ["Si", 0.1322, 0.371, 0.0374], ["Ge", 0.3868, 0.1272, 0.0442], ["Si", 0.1432, 0.8737, 0.0415], ["Ge", 0.4067, 0.626, 0.0353], ["Si", 0.6344, 0.3766, 0.0428], ["Ge", 0.8801, 0.1283, 0.0382], ["Si", 0.6124, 0.8737, 0.036], ["Ge", 0.8877, 0.6242, 0.0425], ["Si", 0.9833, 0.2739, 0.9976], ["Ge", 0.2909, 0.9841, 0.0009], ["Si", 0.0142, 0.7524, 0.0064], ["Ge", 0.3062, 0.4548, 0.9995], ["Si", 0.5111, 0.2512, 0.0063], ["Ge", 0.7092, 0.0417, 0.9992], ["Si", 0.4391, 0.7589, 0.9771], ["Ge", 0.7771, 0.4825, 0.0007], ["O", 0.7096, 0.5298, 0.9558], ["O", 0.1504, 0.756, 0.7739], ["Ge", 0.6794, 0.6574, 0.9285], ["O", 0.0881, 0.0889, 0.886], ["Ge", 0.5259, 0.8952, 0.7665], ["O", 0.9556, 0.8895, 0.5726], ["O", 0.1777, 0.8825, 0.6402], ["O", 0.9128, 0.8551, 0.9945], ["O", 0.6443, 0.8953, 0.6524], ["O", 0.863, 0.2778, 0.6462], ["O", 0.2394, 0.2623, 0.9121], ["O", 0.3511, 0.4512, 0.6953], ["Ge", 0.815, 0.4979, 0.7611], ["O", 0.3739, 0.6044, 0.7588], ["O", 0.4173, 0.8171, 0.6424], ["O", 0.5402, 0.6739, 0.6942], ["O", 0.8088, 0.8864, 0.7148], ["O", 0.7653, 0.4626, 0.5078], ["Ge", 0.7255, 0.7859, 0.5164], ["O", 0.3043, 0.7266, 0.9651], ["Ge", 0.3077, 0.322, 0.729], ["O", 0.2928, 0.7773, 0.7093], ["O", 0.4724, 0.4782, 0.6245], ["O", 0.2212, 0.575, 0.6363], ["O", 0.7989, 0.7577, 0.9278], ["O", 0.801, 0.4156, 0.7174], ["Ge", 0.8499, 0.4205, 0.6678], ["Ge", 0.5805, 0.3101, 0.7175], ["O", 0.4451, 0.2572, 0.7392], ["O", 0.0386, 0.2048, 0.9593], ["Ge", 0.0652, 0.6136, 0.6443], ["Ge", 0.2367, 0.1755, 0.6123], ["O", 0.8451, 0.6463, 0.7474], ["O", 0.2223, 0.2142, 0.7058], ["O", 0.0185, 0.0588, 0.5206], ["O", 0.2597, 0.3242, 0.6269], ["O", 0.5907, 0.2618, 0.8136], ["Ge", 0.4619, 0.5625, 0.7188], ["O", 0.7797, 0.9343, 0.5126], ["Ge", 0.3957, 0.0439, 0.5504], ["O", 0.2356, 0.0349, 0.954], ["O", 0.7087, 0.2082, 0.5139], ["O", 0.1857, 0.1501, 0.4497], ["Ge", 0.321, 0.9244, 0.6235], ["Ge", 0.6016, 0.2564, 0.8644], ["O", 0.2427, 0.7153, 0.8947], ["O", 0.6248, 0.1249, 0.4144], ["Ge", 0.8886, 0.0007, 0.5432], ["O", 0.428, 0.903, 0.9871], ["O", 0.5425, 0.078, 0.5658], ["Ge", 0.9566, 0.153, 0.6535], ["Ge", 0.1936, 0.6349, 0.9398], ["O", 0.3472, 0.3881, 0.8467], ["Ge", 0.3327, 0.249, 0.8721], ["O", 0.7584, 0.7291, 0.564], ["O", 0.0731, 0.6768, 0.9715], ["Ge", 0.0228, 0.9388, 0.8775], ["Ge", 0.0499, 0.8344, 0.8017], ["O", 0.8838, 0.3715, 0.9834], ["O", 0.2784, 0.4221, 0.5059], ["O", 0.6538, 0.8059, 0.7763], ["Ge", 0.7225, 0.4989, 0.8526], ["O", 0.8467, 0.8696, 0.4158], ["O", 0.3943, 0.8341, 0.7873], ["O", 0.5038, 0.9191, 0.7171], ["O", 0.8218, 0.6973, 0.4873], ["O", 0.3273, 0.7848, 0.458], ["O", 0.9072, 0.8597, 0.7857], ["Ge", 0.3996, 0.4072, 0.4718], ["O", 0.5165, 0.9265, 0.4362], ["O", 0.9588, 0.0626, 0.4454], ["Ge", 0.1135, 0.1158, 0.7267], ["O", 0.7449, 0.3236, 0.4434], ["Ge", 0.6695, 0.1711, 0.5614], ["Ge", 0.8649, 0.8832, 0.9473], ["Ge", 0.2282, 0.4261, 0.8163], ["Ge", 0.3239, 0.4576, 0.6404], ["Ge", 0.4516, 0.8657, 0.4776], ["O", 0.577, 0.2882, 0.6678], ["O", 0.8504, 0.769, 0.6411], ["O", 0.4135, 0.3374, 0.9837], ["Ge", 0.5274, 0.8253, 0.6772], ["O", 0.6793, 0.2083, 0.7393], ["O", 0.8769, 0.0197, 0.6473], ["O", 0.1231, 0.6611, 0.4204], ["O", 0.7137, 0.5069, 0.8012], ["O", 0.0915, 0.9719, 0.8273], ["O", 0.2876, 0.1573, 0.5635], ["O", 0.5149, 0.0387, 0.786], ["Ge", 0.0537, 0.1403, 0.478], ["O", 0.5253, 0.3579, 0.4982], ["O", 0.9836, 0.1634, 0.704], ["O", 0.3324, 0.0766, 0.6384], ["O", 0.8673, 0.4295, 0.8613], ["O", 0.0385, 0.7722, 0.8501], ["O", 0.0764, 0.5613, 0.9043], ["O", 0.6364, 0.3052, 0.5869], ["Ge", 0.7971, 0.8971, 0.6644], ["Ge", 0.6812, 0.3418, 0.4891], ["O", 0.5695, 0.7882, 0.5033], ["Ge", 0.6286, 0.1444, 0.7826], ["O", 0.3972, 0.995, 0.5023], ["O", 0.0109, 0.8925, 0.9252], ["O", 0.1125, 0.1522, 0.7756], ["Ge", 0.8813, 0.5509, 0.4883], ["O", 0.2534, 0.4936, 0.9528], ["O", 0.061, 0.7174, 0.6838], ["Ge", 0.3012, 0.746, 0.7588], ["O", 0.0057, 0.6512, 0.5986], ["O", 0.7695, 0.0063, 0.9514], ["O", 0.923, 0.5272, 0.4396], ["O", 0.7269, 0.4812, 0.6415], ["O", 0.273, 0.1482, 0.8373], ["Ge", 0.6058, 0.3866, 0.6284], ["O", 0.4633, 0.533, 0.4476], ["O", 0.7271, 0.169, 0.8771], ["O", 0.644, 0.6531, 0.4154], ["O", 0.1414, 0.4439, 0.4432], ["O", 0.0836, 0.1479, 0.6225], ["O", 0.604, 0.1593, 0.9835], ["O", 0.9411, 0.4187, 0.7812], ["O", 0.0364, 0.2867, 0.4973], ["O", 0.6199, 0.4056, 0.8766], ["O", 0.9442, 0.1906, 0.8319], ["O", 0.1696, 0.5699, 0.823], ["Ge", 0.1329, 0.645, 0.867], ["O", 0.4739, 0.1991, 0.8866], ["O", 0.9904, 0.4893, 0.6645], ["Ge", 0.1188, 0.1408, 0.8265], ["O", 0.1281, 0.9588, 0.7206], ["O", 0.6871, 0.6306, 0.8772], ["O", 0.1093, 0.3271, 0.8343], ["Ge", 0.7978, 0.7944, 0.7551], ["Ge", 0.1535, 0.1452, 0.9314], ["O", 0.5749, 0.4631, 0.7324], ["Ge", 0.8172, 0.0932, 0.8444], ["O", 0.2356, 0.3945, 0.7671], ["Ge", 0.952, 0.3556, 0.8269], ["O", 0.8048, 0.0976, 0.5745], ["O", 0.5458, 0.7246, 0.9461], ["O", 0.3692, 0.3107, 0.4334], ["O", 0.3414, 0.9141, 0.5739], ["Ge", 0.1606, 0.8382, 0.6883], ["O", 0.0221, 0.5271, 0.513], ["O", 0.8713, 0.9631, 0.865], ["Ge", 0.1227, 0.4195, 0.4929], ["Ge", 0.8895, 0.7599, 0.5918], ["O", 0.7547, 0.0644, 0.7996]]}, "structure_after_r2scan": {"lattice_angstrom": [[11.106, 0.0, 0.0], [0.0, 11.106, 0.0], [0.0, 0.0, 34.437]], "sites_fractional": [["Si", 0.9415, 0.9737, 0.406], ["Ge", 0.2393, 0.2335, 0.409], ["Si", 0.0422, 0.5186, 0.4136], ["Ge", 0.2416, 0.7438, 0.4077], ["Si", 0.5329, 0.0089, 0.3988], ["Ge", 0.7146, 0.2371, 0.3992], ["Si", 0.5334, 0.5534, 0.4063], ["Ge", 0.7543, 0.7493, 0.3906], ["Si", 0.1177, 0.3726, 0.3653], ["Ge", 0.3742, 0.1159, 0.3655], ["Si", 0.1119, 0.8824, 0.3698], ["Ge", 0.3799, 0.6325, 0.3647], ["Si", 0.6089, 0.3888, 0.3648], ["Ge", 0.8707, 0.1268, 0.363], ["Si", 0.6245, 0.8782, 0.355], ["Ge", 0.8944, 0.6132, 0.3607], ["Si", 0.0013, 0.2497, 0.3234], ["Ge", 0.2411, 0.9968, 0.3248], ["Si", 0.0073, 0.7532, 0.3236], ["Ge", 0.2488, 0.4983, 0.3249], ["Si", 0.496, 0.2513, 0.3247], ["Ge", 0.7509, 0.0053, 0.3195], ["Si", 0.4985, 0.7493, 0.3208], ["Ge", 0.7473, 0.4985, 0.3232], ["Si", 0.1223, 0.125, 0.2822], ["Ge", 0.3778, 0.375, 0.2822], ["Si", 0.1223, 0.625, 0.2822], ["Ge", 0.3778, 0.875, 0.2822], ["Si", 0.6223, 0.125, 0.2822], ["Ge", 0.8778, 0.375, 0.2822], ["Si", 0.6223, 0.625, 0.2822], ["Ge", 0.8778, 0.875, 0.2822], ["Si", 0.0027, 0.0, 0.2419], ["Ge", 0.2472, 0.25, 0.2419], ["Si", 0.0027, 0.5, 0.2419], ["Ge", 0.2472, 0.75, 0.2419], ["Si", 0.5027, 0.0, 0.2419], ["Ge", 0.7472, 0.25, 0.2419], ["Si", 0.5027, 0.5, 0.2419], ["Ge", 0.7472, 0.75, 0.2419], ["Si", 0.1223, 0.375, 0.2016], ["Ge", 0.3778, 0.125, 0.2016], ["Si", 0.1223, 0.875, 0.2016], ["Ge", 0.3778, 0.625, 0.2016], ["Si", 0.6223, 0.375, 0.2016], ["Ge", 0.8778, 0.125, 0.2016], ["Si", 0.6223, 0.875, 0.2016], ["Ge", 0.8778, 0.625, 0.2016], ["Si", 0.0027, 0.25, 0.1613], ["Ge", 0.2472, 0.0, 0.1613], ["Si", 0.0027, 0.75, 0.1613], ["Ge", 0.2472, 0.5, 0.1613], ["Si", 0.5027, 0.25, 0.1613], ["Ge", 0.7472, 0.0, 0.1613], ["Si", 0.5027, 0.75, 0.1613], ["Ge", 0.7472, 0.5, 0.1613], ["Si", 0.1223, 0.125, 0.1209], ["Ge", 0.3778, 0.375, 0.1209], ["Si", 0.1223, 0.625, 0.1209], ["Ge", 0.3778, 0.875, 0.1209], ["Si", 0.6223, 0.125, 0.1209], ["Ge", 0.8778, 0.375, 0.1209], ["Si", 0.6223, 0.625, 0.1209], ["Ge", 0.8778, 0.875, 0.1209], ["Si", 0.0054, 0.9979, 0.0787], ["Ge", 0.2448, 0.2466, 0.0812], ["Si", 0.0096, 0.4938, 0.0802], ["Ge", 0.2581, 0.7384, 0.0798], ["Si", 0.5057, 0.9955, 0.0816], ["Ge", 0.7535, 0.2443, 0.082], ["Si", 0.5087, 0.5014, 0.0807], ["Ge", 0.746, 0.7502, 0.0792], ["Si", 0.1274, 0.3664, 0.0373], ["Ge", 0.3809, 0.1239, 0.0441], ["Si", 0.1356, 0.8681, 0.0413], ["Ge", 0.3949, 0.6206, 0.0359], ["Si", 0.6294, 0.3713, 0.044], ["Ge", 0.8766, 0.1247, 0.0378], ["Si", 0.6137, 0.8737, 0.038], ["Ge", 0.8822, 0.6193, 0.0424], ["Si", 0.9793, 0.2691, 0.9978], ["Ge", 0.2804, 0.9798, 0.0022], ["Si", 0.0065, 0.7462, 0.0057], ["Ge", 0.2963, 0.45, 0.9991], ["Si", 0.5048, 0.2492, 0.0069], ["Ge", 0.703, 0.0396, 0.9995], ["Si", 0.4146, 0.7489, 0.9793], ["Ge", 0.771, 0.4734, 0.0025], ["O", 0.6878, 0.5171, 0.9602], ["O", 0.1302, 0.7664, 0.769], ["Ge", 0.655, 0.6452, 0.9334], ["O", 0.0776, 0.0623, 0.8878], ["Ge", 0.5029, 0.905, 0.7677], ["O", 0.9332, 0.8796, 0.571], ["O", 0.1615, 0.8788, 0.6365], ["O", 0.9066, 0.8511, 0.9949], ["O", 0.6391, 0.9452, 0.6584], ["O", 0.8379, 0.2653, 0.6356], ["O", 0.2246, 0.2416, 0.9069], ["O", 0.2761, 0.3939, 0.6848], ["Ge", 0.7399, 0.4894, 0.7595], ["O", 0.3584, 0.6151, 0.7503], ["O", 0.4158, 0.8541, 0.644], ["O", 0.5492, 0.7285, 0.7022], ["O", 0.8064, 0.8738, 0.7154], ["O", 0.7534, 0.4592, 0.5055], ["Ge", 0.7122, 0.7768, 0.5132], ["O", 0.2794, 0.726, 0.9653], ["Ge", 0.299, 0.303, 0.7253], ["O", 0.2684, 0.797, 0.7058], ["O", 0.4314, 0.4565, 0.6194], ["O", 0.1895, 0.5606, 0.6327], ["O", 0.7735, 0.7447, 0.9347], ["O", 0.7605, 0.3859, 0.7078], ["Ge", 0.8172, 0.4045, 0.6602], ["Ge", 0.5912, 0.3176, 0.717], ["O", 0.4451, 0.2792, 0.7387], ["O", 0.0344, 0.1987, 0.9597], ["Ge", 0.0377, 0.6006, 0.6416], ["Ge", 0.2037, 0.1734, 0.5972], ["O", 0.7879, 0.626, 0.7381], ["O", 0.2393, 0.1579, 0.719], ["O", 0.9989, 0.0534, 0.5201], ["O", 0.2137, 0.3269, 0.6054], ["O", 0.6192, 0.2645, 0.8079], ["Ge", 0.4572, 0.5888, 0.7065], ["O", 0.7631, 0.9267, 0.51], ["Ge", 0.3773, 0.0263, 0.5444], ["O", 0.2286, 0.0258, 0.9547], ["O", 0.7076, 0.2052, 0.5167], ["O", 0.1811, 0.1472, 0.4503], ["Ge", 0.3017, 0.9326, 0.6217], ["Ge", 0.5766, 0.2464, 0.8569], ["O", 0.2408, 0.697, 0.8933], ["O", 0.619, 0.1154, 0.4146], ["Ge", 0.8695, 0.9926, 0.5418], ["O", 0.4135, 0.893, 0.9895], ["O", 0.5253, 0.059, 0.5584], ["Ge", 0.9446, 0.1515, 0.6417], ["Ge", 0.1786, 0.6266, 0.9389], ["O", 0.3021, 0.3813, 0.8413], ["Ge", 0.2935, 0.2362, 0.8619], ["O", 0.7343, 0.7219, 0.5612], ["O", 0.0558, 0.6637, 0.9708], ["Ge", 0.0033, 0.9257, 0.8769], ["Ge", 0.0241, 0.8292, 0.7986], ["O", 0.8795, 0.367, 0.9836], ["O", 0.2732, 0.4225, 0.5032], ["O", 0.631, 0.8155, 0.7757], ["Ge", 0.6884, 0.4974, 0.8543], ["O", 0.8455, 0.8666, 0.4156], ["O", 0.3675, 0.8443, 0.7846], ["O", 0.4805, 0.9584, 0.7203], ["O", 0.8158, 0.6912, 0.4858], ["O", 0.3179, 0.7644, 0.4546], ["O", 0.8768, 0.8012, 0.7888], ["Ge", 0.3958, 0.4018, 0.4702], ["O", 0.5055, 0.9136, 0.4328], ["O", 0.9564, 0.0588, 0.4444], ["Ge", 0.0901, 0.1104, 0.7194], ["O", 0.7485, 0.3031, 0.4449], ["Ge", 0.6485, 0.1573, 0.5609], ["Ge", 0.8494, 0.8719, 0.9483], ["Ge", 0.1927, 0.4246, 0.8079], ["Ge", 0.2821, 0.432, 0.6358], ["Ge", 0.4401, 0.8476, 0.4732], ["O", 0.5512, 0.2956, 0.6686], ["O", 0.8076, 0.7707, 0.6385], ["O", 0.4079, 0.3361, 0.9841], ["Ge", 0.52, 0.8686, 0.6806], ["O", 0.6628, 0.1829, 0.7327], ["O", 0.8926, 0.0063, 0.6506], ["O", 0.1162, 0.6456, 0.4178], ["O", 0.6944, 0.5487, 0.807], ["O", 0.0411, 0.976, 0.8205], ["O", 0.2672, 0.1415, 0.5509], ["O", 0.5138, 0.0413, 0.7928], ["Ge", 0.0474, 0.1347, 0.4783], ["O", 0.5186, 0.341, 0.4958], ["O", 0.0117, 0.1956, 0.6859], ["O", 0.2951, 0.09, 0.6297], ["O", 0.8321, 0.4208, 0.8611], ["O", 0.0439, 0.7791, 0.8488], ["O", 0.0616, 0.5603, 0.9018], ["O", 0.5936, 0.2801, 0.5872], ["Ge", 0.7874, 0.9011, 0.6657], ["Ge", 0.6759, 0.3314, 0.4887], ["O", 0.5578, 0.7743, 0.4994], ["Ge", 0.6316, 0.1353, 0.7789], ["O", 0.3765, 0.9715, 0.4975], ["O", 0.9879, 0.8652, 0.923], ["O", 0.0299, 0.1481, 0.765], ["Ge", 0.8729, 0.5433, 0.4859], ["O", 0.2412, 0.4867, 0.9523], ["O", 0.037, 0.7117, 0.679], ["Ge", 0.283, 0.7508, 0.7543], ["O", 0.9721, 0.6443, 0.5974], ["O", 0.7613, 0.0007, 0.9518], ["O", 0.9118, 0.5169, 0.4373], ["O", 0.6971, 0.4694, 0.6328], ["O", 0.2175, 0.1495, 0.8259], ["Ge", 0.5689, 0.3776, 0.6258], ["O", 0.4664, 0.5269, 0.4479], ["O", 0.6889, 0.1475, 0.8744], ["O", 0.642, 0.6492, 0.4151], ["O", 0.1269, 0.4287, 0.4415], ["O", 0.0498, 0.1388, 0.6036], ["O", 0.597, 0.1561, 0.984], ["O", 0.8585, 0.3895, 0.7763], ["O", 0.0367, 0.2788, 0.4997], ["O", 0.584, 0.3927, 0.8733], ["O", 0.9184, 0.1853, 0.8357], ["O", 0.1484, 0.5731, 0.8181], ["Ge", 0.1269, 0.6393, 0.8646], ["O", 0.4387, 0.1794, 0.8664], ["O", 0.9532, 0.4823, 0.6613], ["Ge", 0.0662, 0.138, 0.8136], ["O", 0.0752, 0.9539, 0.7137], ["O", 0.6528, 0.619, 0.8833], ["O", 0.0626, 0.3367, 0.822], ["Ge", 0.7657, 0.775, 0.7525], ["Ge", 0.141, 0.1287, 0.9304], ["O", 0.5909, 0.4545, 0.7452], ["Ge", 0.7929, 0.0774, 0.8446], ["O", 0.2145, 0.3861, 0.7602], ["Ge", 0.9033, 0.3512, 0.8228], ["O", 0.7801, 0.078, 0.5756], ["O", 0.5208, 0.7117, 0.9492], ["O", 0.3627, 0.3118, 0.4305], ["O", 0.3239, 0.906, 0.5726], ["Ge", 0.1313, 0.8363, 0.6842], ["O", 0.0135, 0.5212, 0.5106], ["O", 0.8489, 0.9517, 0.8674], ["Ge", 0.1165, 0.4141, 0.4915], ["Ge", 0.8601, 0.7548, 0.5908], ["O", 0.7578, 0.0533, 0.7962]]}, "definitions": "The barrier for holes is the channel's valence edge less the insulator's, and that for electrons is the insulator's conduction edge less the channel's. By our own rule, the glass's valence edge passes over one filled level for every 20 anions, which in oxides usually puts it 0.2 to 0.7 eV under the highest, and with nitrogen can put it further. Its conduction edge passes over up to as many empty levels that are spread over fewer than ten atoms.", "notes_on_the_results": {"why_null": "Most of this design's stacks have no gap, so charge can cross their interfaces and pin the line-up. The mean barriers are left null, as are those of each stack with no gap."}, "run_times": ["r²SCAN and HSE06 on the channel's crystal in our DFT code (8 atoms): 40 s on 16 vCPUs (AMD EPYC).", "melt, quench and vibrations of the glass with PET-MAD, 6 runs (114 atoms): 2,234 to 2,953 s each on 4 vCPUs (AMD EPYC).", "r²SCAN relaxation of the glass in our DFT code, 6 runs (114 atoms): 148 to 634 s each on 16 vCPUs (AMD EPYC, Intel Xeon).", "levels of the glass in our DFT code, once with HSE06 and twice with dielectric-dependent PBE0, 6 runs (114 atoms): 408 to 4,064 s each on 16 vCPUs (AMD EPYC, Intel Xeon).", "melt and quench of the insulator on the channel with PET-MAD, 10 runs (236 atoms): 1,265 to 1,844 s each on 16 vCPUs (AMD EPYC).", "r²SCAN relaxation of the stack in our DFT code, 10 runs (236 atoms): 173 to 905 s each on 16 vCPUs (AMD EPYC, Intel Xeon)."]}